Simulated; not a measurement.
{"formula": "RbK2TlI4", "space_group": "P2/m", "property": "refractive index and optical absorption", "method": {"name": "r²SCAN+rVV10 by independent particles, moved to HSE06's gap, without excitons, local fields, phonons or spin–orbit coupling", "program": "dft", "known_error": "In our tests on 54 crystals with direct gaps over 1.2 eV, it missed the refractive index measured below the gap by 3% on average, while Abbe numbers were about a quarter too high, and absorption near the edge was often only half the measured."}, "notes": ["If p, d or f levels of Tl and I form a band edge, spin–orbit coupling mixes them, which can shrink the spread between polarisations.", "The onsets share the error of HSE06's gap. In our tests on ten halides of Tl or Pb, HSE06 without spin–orbit coupling missed the measured gap by 0.3 eV on average, either way.", "In our tests on five halides of Tl or Pb, HSE06's gap with the coupling was 0.4 to 1.0 eV narrower than the measured one.", "Coordinates of k are in the reciprocal axes of the conventional cell.", "The remaining notes are on the crystal's structure and ground state.", "Without spin–orbit coupling, the gap in r²SCAN+rVV10 of a halide of Tl or Pb is typically about 10% too narrow.", "With spin–orbit coupling a gap in r²SCAN+rVV10 is usually too narrow, so it needn't be nearer the real one than the gap without."], "caution": "Some of these results are doubtful; see the notes after them.", "structure": {"cell": {"a": 8.643, "b": 4.989, "c": 8.683, "beta": 109.35}, "sites": [["Rb", "1a", 0, 0, 0], ["K", "1f", 0, 0.5, 0.5], ["K", "1g", 0.5, 0, 0.5], ["Tl", "1e", 0.5, 0.5, 0], ["I", "2m", 0.2539, 0, 0.7457], ["I", "2n", 0.2584, 0.5, 0.2582]], "relaxed_in": "r²SCAN+rVV10", "starting_structure": "a calculated one from the Alexandria database"}, "values": {"refractive_index_at_long_wavelengths": 1.86, "electronic_permittivity": 3.48, "refractive_index_at_589_nm": 1.93, "refractive_index_at_589_nm_by_polarisation": {"nearly perpendicular to the bc plane": 1.92, "along b": 1.93, "at 7° from c": 1.93}, "birefringence_at_long_wavelengths": 0.01, "birefringence_at_589_nm": 0.012, "abbe_number": 19, "onset_of_direct_absorption_at_1_per_μm_eV": 4.33, "onset_above_band_gap_eV": 0.07, "onset_of_direct_absorption_at_10_per_μm_eV": 4.76, "direct_absorption_at_589_nm_per_μm": 0, "efficiency_of_an_ideal_solar_cell_0.5_μm_thick_by_direct_absorption_percent": 0.0}, "ground_state": {"method": "r²SCAN+rVV10", "program": "dft", "energy_above_hull_meV_per_atom": 9, "magnetic_order": "none"}, "notes_on_the_results": {"notes": ["Every transition is moved up by 0.40 eV, which makes the least direct gap 4.30 eV, as in HSE06. The band gap in HSE06 is 4.26 eV, and without phonons nothing is absorbed between the two.", "The transition across r²SCAN+rVV10's least direct gap, at the zone-boundary point k = (0.5, 0, 0), is allowed: its Kane energy 2|p|²/m is 1.14 eV, as a mean over polarisations.", "Some polarisation reaches 1 per μm at 4.30 eV, and at 4.64 eV all of them do, a spread of 0.34 eV. The first polarisation lies at 54° from a and the last along b, 90° apart.", "Up to 11 eV, the mean ε₂, smoothed by 0.1 eV, has peaks of 6.2 at 5.6 eV, 4.2 at 7.7 eV and 4.0 at 8.9 eV.", "Spin–orbit coupling, which is left out, narrows the least direct gap by 0.40 eV, and may move the onsets by as much."]}, "run_times": {"this_property": ["HSE06 single point with band energies (8 atoms, 18 k-points, bands at 7 k-points): 15 s on 16 vCPUs (Intel Xeon).", "r²SCAN+rVV10 single point with independent-particle optics (8 atoms, 54 k-points, 113 bands, k·p interpolation between the k-points): 1.8 min on 4 vCPUs (Intel Xeon).", "r²SCAN+rVV10 single point with independent-particle optics (8 atoms, 54 k-points, 1 k-point for the optics, 27 empty bands): 65 s on 4 vCPUs (Intel Xeon).", "Together these used 16 vCPU-minutes."]}}